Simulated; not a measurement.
{"formula": "C9H18N4O6", "space_group": "P1", "property": "effective masses", "method": {"name": "r²SCAN+rVV10 without spin–orbit coupling or phonons, as the bare bands' conductivity masses, averaged over each edge's carriers at 300 K", "program": "The DFT code and BoltzTraP2 26.3.1"}, "notes": ["A carrier's mass is the harmonic mean over directions.", "The distance to the next band is the least at one k-point, among the states within 0.1 eV of the edge.", "Values are capped at 50 mₑ. A heavier mass is only rough, and the interpolation's noise can make it far too light.", "Coordinates of k are in the reciprocal axes of the conventional cell.", "The remaining notes are on the crystal's structure and ground state.", "In a crystal of molecules, the gap in r²SCAN+rVV10 was typically 35 to 45% narrower than by G₀W₀ in our tests."], "caution": "Some of these results are doubtful; see the notes after them.", "values": {"electron_mass_mₑ": 9.3, "electron_masses_by_direction_mₑ": {"at 4° from b": 3.6, "at 10° from the normal to the ab plane": 28, "normal to the bc plane": "over 50"}, "electron_density_of_states_mass_mₑ": 11, "effective_density_of_conduction_states_at_300_K_per_cm3": 9.2e+20, "conduction_bottom_at": "near k = (0.25, 0.5, 0.5)", "distance_to_the_next_conduction_band_eV": 0.29, "hole_mass_mₑ": 8.1, "hole_masses_by_direction_mₑ": {"at 14° from [110]": 4.5, "at 2° from [1−10]": 8.0, "at 2° from the normal to the ab plane": 44}, "hole_density_of_states_mass_mₑ": 9.3, "effective_density_of_valence_states_at_300_K_per_cm3": 7.1e+20, "valence_top_at": "near k = (−0.27, 0.08, 0.28)", "distance_to_the_next_valence_band_eV": 0.06}, "structure": {"cell": {"a": 5.317, "b": 6.51, "c": 10.011, "alpha": 70.14, "beta": 76.62, "gamma": 72.2}, "sites": [["C", "1a", 0, 0, 0], ["C", "1a", 0.0124, 0.497, 0.4966], ["C", "1a", 0.0837, 0.8409, 0.906], ["C", "1a", 0.1708, 0.2041, 0.1261], ["C", "1a", 0.2392, 0.0317, 0.0435], ["C", "1a", 0.53, 0.7433, 0.4716], ["C", "1a", 0.7329, 0.5868, 0.5688], ["C", "1a", 0.7865, 0.2276, 0.3203], ["C", "1a", 0.8396, 0.8049, 0.8693], ["H", "1a", 0.0501, 0.3634, 0.0671], ["H", "1a", 0.1444, 0.0143, 0.3462], ["H", "1a", 0.1553, 0.1078, 0.7233], ["H", "1a", 0.2098, 0.6799, 0.9598], ["H", "1a", 0.2531, 0.8636, 0.6919], ["H", "1a", 0.3558, 0.2357, 0.135], ["H", "1a", 0.3504, 0.8701, 0.1064], ["H", "1a", 0.3768, 0.0901, 0.9475], ["H", "1a", 0.44, 0.929, 0.7779], ["H", "1a", 0.4362, 0.4569, 0.2805], ["H", "1a", 0.5103, 0.2333, 0.5], ["H", "1a", 0.6526, 0.4444, 0.6391], ["H", "1a", 0.6839, 0.467, 0.1319], ["H", "1a", 0.7531, 0.6758, 0.6397], ["H", "1a", 0.8164, 0.7076, 0.3231], ["H", "1a", 0.8257, 0.0577, 0.5316], ["H", "1a", 0.8667, 0.9321, 0.0949], ["H", "1a", 0.8834, 0.1634, 0.9406], ["O", "1a", 0.0644, 0.5705, 0.3606], ["O", "1a", 0.1763, 0.3576, 0.5753], ["O", "1a", 0.298, 0.8202, 0.5202], ["O", "1a", 0.61, 0.7937, 0.3339], ["O", "1a", 0.7381, 0.6493, 0.9513], ["O", "1a", 0.7532, 0.9446, 0.7562], ["N", "1a", 0.0337, 0.1317, 0.2708], ["N", "1a", 0.2423, 0.9398, 0.7692], ["N", "1a", 0.6188, 0.3842, 0.2345], ["N", "1a", 0.6997, 0.1592, 0.4607]], "relaxed_in": "r²SCAN+rVV10", "starting_structure": "a measured one from the Crystallography Open Database"}, "ground_state": {"method": "r²SCAN+rVV10", "program": "dft", "energy_above_hull_meV_per_atom": 102, "magnetic_order": "none"}, "notes_on_the_results": {"notes": ["Electrons, whose edge lies at a point near k = (0.25, 0.5, 0.5): 3.61 mₑ at 4° from b, 27.6 at 10° from the normal to the ab plane and 110 normal to the bc plane, with a harmonic mean of 9.30. Their density-of-states mass, with all bands and valleys, is 11.1 mₑ. At the edge's own wavevector, the next band lies 0.46 eV higher. Among the states within 0.1 eV of the edge, that vertical distance falls to about 0.29 eV.", "HSE06 puts the conduction bottom at zone-boundary point k = (0, 0.5, 0.5), so the electrons' masses may differ from these.", "The remaining notes are on the crystal's structure and ground state.", "Its volume ends 5% smaller and its cell's b ends 6% shorter than in the measured structure from which it began. The calculation leaves out thermal and zero-point expansion."], "on_the_method": {"known_error": "We have no test on crystals of molecules or on bands as narrow as its electrons' and holes', whose masses depend strongly on the functional, and whose real carriers often hop as small polarons."}}, "run_times": {"this_property": ["r²SCAN+rVV10 single point with band energies, 6 runs (37 atoms, 32 k-points): from 8 s (bands at 2 k-points) to 56 s (bands at 320 k-points) on 16 vCPUs (AMD EPYC), summing to 2.9 min.", "BoltzTraP2, band interpolation and Boltzmann transport (37 atoms, 5 bands, 369 irreducible k-points): 9 s on 4 vCPUs (AMD EPYC).", "Together these used 47 vCPU-minutes."]}}